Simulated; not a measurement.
{"material": "amorphous Zn₀.₈Si₀.₂O₀.₇₃N₀.₃₁ on GaN", "family": "amorphous insulators on GaN and silicon carbide", "design": {"channel": "GaN", "host": "Zn", "guest": "Si", "share": 0.2, "nitrogen": 0.3}, "what": "one cell of amorphous Zn₀.₈Si₀.₂O₀.₇₃N₀.₃₁", "formula": "Zn56N22O51Si14", "method": "Quenched from the melt with the learned potential PET-MAD, which also gave the vibrations, and relaxed with its cell in r²SCAN (our DFT code). The gap with vibrations is from one snapshot, so its difference from the gap at rest is noisy. A gap is at Γ. It passes over one filled level for every 20 anions, and up to as many empty ones that are spread over fewer than ten atoms. The optical permittivity is from r²SCAN in VASP.", "check_against_measurements": {"summary": "Barriers for holes were compared with 18 photoemission values from three groups, mostly of simple oxides on GaN. A change of insulator within one group's values was 0.63 eV off, against 1.03 eV for predicting no change, but among the metal oxides alone it was hardly better than predicting no change. Barriers for electrons failed the same check (1.6 eV off, no better than no change), and oxynitrides, the interface's own dipole and the other properties are unchecked.", "properties": {"barrier for holes": {"bar": "missed, with an error in a change of 0.63 eV, where 0.5 was allowed and predicting no change gives 1.03", "least_change_taken_as_resolved": "0.65 eV"}}, "failed": {"barrier for electrons": "an error in a change of 1.63 eV, against a bar of 0.50 and 1.60 for predicting no change"}}, "known_limit": "Against 12 measured cases on GaN and SiC, ten of this method's conduction edges were within about 0.8 eV, as often high as low. MgO's was about 3 eV too low, and that of an oxide of Al and Ti 1.5 eV too high. So a change in the barrier for electrons between insulators was no better than predicting none.", "caveats": ["By our own rule, a cell is partly crystallised if its cations' strongest Bragg peak is over half a perfect crystal's. Glassy ones have 0.15 to 0.4 of it, and some lie between.", "The hybrid's gaps of these glasses can miss those of real films by about 2 eV either way. Silica's is 9.9 eV against a measured 8.9 (Afanas'ev and Stesmans, 2000), and MgO's barriers on GaN are 2.3 eV for holes and 0.1 for electrons, against a measured 1.2 and 2.8 (Supardan and colleagues, 2019)."], "quench_ps": 15.3, "partly_crystallised": false, "density_g_cm3": 4.696, "optical_permittivity_zz": 4.106, "gap_ev": {"r2scan": 1.324, "hse06": 2.312, "dielectric_dependent_pbe0": 2.981, "dielectric_dependent_pbe0_with_vibrations": 2.943}, "cations": {"Si": {"anions_around": 4.0, "median_bond_angstrom": 1.655}, "Zn": {"anions_around": 3.679, "median_bond_angstrom": 1.992}}, "largest_force_left_ev_angstrom": 0.036, "structure_from_learned_potential": {"lattice_angstrom": [[12.37, 0.0, 0.0], [0.0, 12.37, 0.0], [0.0, 0.0, 12.37]], "sites_fractional": [["O", 0.6133, 0.5905, 0.1693], ["N", 0.8745, 0.5374, 0.1381], ["O", 0.136, 0.8738, 0.6219], ["Zn", 0.5735, 0.1928, 0.8674], ["O", 0.7892, 0.0099, 0.0972], ["N", 0.4594, 0.6725, 0.78], ["Zn", 0.7179, 0.2984, 0.0442], ["Zn", 0.1729, 0.9629, 0.0763], ["O", 0.8572, 0.5779, 0.8567], ["O", 0.8852, 0.7902, 0.8819], ["Zn", 0.2429, 0.5376, 0.5475], ["O", 0.7223, 0.4299, 0.9629], ["Zn", 0.5545, 0.5315, 0.5865], ["Zn", 0.9419, 0.0724, 0.6733], ["Si", 0.7977, 0.6943, 0.8633], ["O", 0.4683, 0.9736, 0.2349], ["O", 0.4727, 0.2677, 0.9607], ["Zn", 0.3816, 0.6767, 0.6519], ["O", 0.6524, 0.0952, 0.5374], ["Zn", 0.6796, 0.4119, 0.4543], ["Zn", 0.0408, 0.7737, 0.9321], ["Zn", 0.3, 0.3632, 0.7015], ["Zn", 0.9825, 0.0222, 0.9129], ["O", 0.2872, 0.8801, 0.1361], ["Zn", 0.3171, 0.726, 0.1721], ["Zn", 0.2998, 0.9844, 0.256], ["Zn", 0.8269, 0.2112, 0.8089], ["N", 0.8681, 0.1227, 0.9297], ["Zn", 0.764, 0.9056, 0.2186], ["N", 0.8928, 0.2177, 0.6628], ["Zn", 0.0152, 0.6264, 0.5407], ["Si", 0.471, 0.5382, 0.8136], ["O", 0.1902, 0.3098, 0.3538], ["O", 0.5846, 0.8924, 0.7284], ["Zn", 0.3815, 0.848, 0.405], ["N", 0.4977, 0.0695, 0.8018], ["Zn", 0.9467, 0.2284, 0.0329], ["O", 0.6634, 0.1588, 0.999], ["Zn", 0.7831, 0.6577, 0.1389], ["O", 0.7012, 0.4019, 0.3052], ["Zn", 0.3822, 0.7744, 0.8795], ["N", 0.4496, 0.1267, 0.3916], ["N", 0.9065, 0.7155, 0.5804], ["Zn", 0.55, 0.2113, 0.4713], ["Zn", 0.6455, 0.8288, 0.0049], ["N", 0.6782, 0.2594, 0.7641], ["O", 0.2636, 0.1725, 0.5024], ["O", 0.0695, 0.9204, 0.9809], ["O", 0.0783, 0.7451, 0.7782], ["Zn", 0.9544, 0.8072, 0.7046], ["N", 0.5505, 0.3566, 0.5189], ["O", 0.1801, 0.474, 0.9543], ["N", 0.8372, 0.0001, 0.315], ["Zn", 0.1435, 0.6971, 0.3419], ["O", 0.0404, 0.1074, 0.3578], ["Si", 0.463, 0.2756, 0.0915], ["Zn", 0.6832, 0.4113, 0.813], ["O", 0.706, 0.8588, 0.4541], ["N", 0.2808, 0.3877, 0.5466], ["Zn", 0.1611, 0.1688, 0.2891], ["Zn", 0.8367, 0.8489, 0.5381], ["Zn", 0.553, 0.9789, 0.5997], ["N", 0.6895, 0.9643, 0.9019], ["Si", 0.1044, 0.3755, 0.9068], ["Si", 0.2061, 0.2904, 0.4858], ["Zn", 0.0808, 0.4597, 0.3509], ["Zn", 0.8958, 0.4369, 0.5077], ["Zn", 0.8717, 0.4871, 0.9909], ["O", 0.5028, 0.8496, 0.4995], ["N", 0.8391, 0.2646, 0.1515], ["N", 0.5694, 0.4829, 0.7346], ["Si", 0.6061, 0.7747, 0.4626], ["O", 0.3583, 0.4646, 0.8046], ["Si", 0.3985, 0.1212, 0.7264], ["N", 0.8718, 0.9375, 0.664], ["O", 0.1256, 0.5687, 0.2496], ["O", 0.3068, 0.7306, 0.3359], ["Si", 0.7519, 0.0624, 0.9835], ["Si", 0.3523, 0.0815, 0.4747], ["O", 0.5764, 0.7156, 0.3459], ["Zn", 0.7261, 0.0303, 0.416], ["Zn", 0.8595, 0.4093, 0.2392], ["N", 0.9445, 0.3854, 0.3727], ["N", 0.4939, 0.8734, 0.9429], ["O", 0.6265, 0.6815, 0.5545], ["O", 0.7612, 0.4861, 0.561], ["O", 0.2134, 0.097, 0.1621], ["N", 0.4197, 0.4731, 0.3118], ["O", 0.9974, 0.4739, 0.6289], ["Zn", 0.9814, 0.9598, 0.3453], ["Zn", 0.6247, 0.5482, 0.0126], ["O", 0.4145, 0.2498, 0.7072], ["Zn", 0.7732, 0.928, 0.7775], ["O", 0.0868, 0.2722, 0.5346], ["O", 0.4909, 0.5238, 0.9443], ["Zn", 0.8427, 0.1181, 0.2116], ["Si", 0.5558, 0.9554, 0.8475], ["O", 0.228, 0.6759, 0.6361], ["N", 0.1022, 0.2554, 0.9812], ["Zn", 0.3725, 0.4067, 0.9538], ["Zn", 0.6847, 0.2613, 0.2405], ["Zn", 0.1487, 0.1788, 0.8409], ["Zn", 0.4467, 0.9025, 0.0895], ["Zn", 0.4117, 0.4013, 0.4518], ["N", 0.339, 0.3412, 0.0976], ["O", 0.0758, 0.8404, 0.3639], ["Si", 0.2059, 0.6024, 0.9944], ["Si", 0.5033, 0.0966, 0.2687], ["O", 0.064, 0.0606, 0.7807], ["Zn", 0.1925, 0.98, 0.7398], ["Si", 0.1828, 0.7774, 0.7053], ["Zn", 0.0174, 0.5857, 0.1483], ["Zn", 0.7392, 0.1948, 0.6281], ["Zn", 0.588, 0.7337, 0.7266], ["O", 0.4731, 0.7549, 0.1611], ["O", 0.2755, 0.8474, 0.7683], ["O", 0.4122, 0.5884, 0.5285], ["Zn", 0.2246, 0.2383, 0.0784], ["O", 0.4058, 0.0566, 0.6004], ["Zn", 0.9516, 0.5135, 0.7625], ["O", 0.086, 0.6541, 0.0232], ["Zn", 0.0162, 0.3142, 0.6641], ["O", 0.2627, 0.6801, 0.9113], ["Zn", 0.987, 0.2417, 0.4083], ["N", 0.2891, 0.9737, 0.4157], ["O", 0.7084, 0.6825, 0.9606], ["O", 0.1465, 0.3358, 0.7831], ["O", 0.1274, 0.5814, 0.4556], ["O", 0.2827, 0.5908, 0.1024], ["Zn", 0.32, 0.4635, 0.1938], ["N", 0.6941, 0.7861, 0.1594], ["O", 0.7381, 0.7157, 0.7483], ["Si", 0.5862, 0.7156, 0.2104], ["O", 0.9797, 0.4153, 0.892], ["Zn", 0.5514, 0.3279, 0.6774], ["Zn", 0.5604, 0.4604, 0.2487], ["O", 0.2756, 0.1074, 0.7713], ["O", 0.5729, 0.3387, 0.1371], ["Zn", 0.3982, 0.6109, 0.3715], ["Zn", 0.1635, 0.9032, 0.474], ["O", 0.6334, 0.122, 0.2859], ["O", 0.4584, 0.1662, 0.1653], ["Zn", 0.7789, 0.6336, 0.6047]]}, "structure_after_r2scan": {"lattice_angstrom": [[12.684, -0.215, 0.062], [-0.215, 12.093, 0.24], [0.062, 0.24, 11.946]], "sites_fractional": [["O", 0.6156, 0.5774, 0.1691], ["N", 0.8625, 0.5321, 0.1245], ["O", 0.1207, 0.8571, 0.6395], ["Zn", 0.5907, 0.1971, 0.8691], ["O", 0.8081, 0.0058, 0.102], ["N", 0.4553, 0.6791, 0.7729], ["Zn", 0.7238, 0.2942, 0.0425], ["Zn", 0.185, 0.9505, 0.0539], ["O", 0.8479, 0.5746, 0.8273], ["O", 0.8946, 0.7838, 0.8885], ["Zn", 0.2416, 0.5438, 0.5406], ["O", 0.7207, 0.4239, 0.9502], ["Zn", 0.5413, 0.5303, 0.5852], ["Zn", 0.942, 0.0988, 0.6515], ["Si", 0.8024, 0.6952, 0.8567], ["O", 0.4817, 0.943, 0.2582], ["O", 0.4812, 0.2579, 0.9582], ["Zn", 0.3998, 0.7067, 0.6238], ["O", 0.6557, 0.1172, 0.534], ["Zn", 0.6885, 0.4202, 0.4715], ["Zn", 0.0418, 0.7683, 0.9202], ["Zn", 0.3039, 0.3675, 0.6985], ["Zn", 0.9818, 0.0276, 0.8939], ["O", 0.2887, 0.8806, 0.1374], ["Zn", 0.3191, 0.7101, 0.1562], ["Zn", 0.2435, 0.9646, 0.2702], ["Zn", 0.8331, 0.2297, 0.8035], ["N", 0.8733, 0.1265, 0.923], ["Zn", 0.7658, 0.8963, 0.225], ["N", 0.8987, 0.2523, 0.6481], ["Zn", 0.0096, 0.6342, 0.5345], ["Si", 0.4694, 0.543, 0.815], ["O", 0.205, 0.3028, 0.3361], ["O", 0.59, 0.8951, 0.7282], ["Zn", 0.3953, 0.8553, 0.3759], ["N", 0.511, 0.0723, 0.7969], ["Zn", 0.9461, 0.2252, 0.037], ["O", 0.673, 0.1487, 0.0035], ["Zn", 0.7745, 0.6527, 0.1319], ["O", 0.6964, 0.3877, 0.318], ["Zn", 0.3892, 0.7652, 0.8889], ["N", 0.4576, 0.1217, 0.3956], ["N", 0.9031, 0.7342, 0.5479], ["Zn", 0.5449, 0.2268, 0.4656], ["Zn", 0.6471, 0.8227, 0.004], ["N", 0.6885, 0.2711, 0.758], ["O", 0.2702, 0.1702, 0.5023], ["O", 0.0891, 0.9252, 0.9403], ["O", 0.0804, 0.6909, 0.7783], ["Zn", 0.9613, 0.8349, 0.6574], ["N", 0.5506, 0.366, 0.5279], ["O", 0.1871, 0.4722, 0.9556], ["N", 0.8369, 0.9777, 0.339], ["Zn", 0.1517, 0.7252, 0.3339], ["O", 0.0079, 0.1333, 0.3153], ["Si", 0.4671, 0.2534, 0.093], ["Zn", 0.7089, 0.4375, 0.7773], ["O", 0.6762, 0.8684, 0.461], ["N", 0.2727, 0.3884, 0.5421], ["Zn", 0.1477, 0.1743, 0.2694], ["Zn", 0.8346, 0.8739, 0.4943], ["Zn", 0.5646, 0.0252, 0.633], ["N", 0.6985, 0.9605, 0.8999], ["Si", 0.1062, 0.3773, 0.9076], ["Si", 0.2106, 0.2854, 0.4746], ["Zn", 0.027, 0.5231, 0.3541], ["Zn", 0.8906, 0.4079, 0.5464], ["Zn", 0.8659, 0.4831, 0.9748], ["O", 0.4764, 0.8088, 0.5065], ["N", 0.8382, 0.2622, 0.1574], ["N", 0.5682, 0.4893, 0.7406], ["Si", 0.5912, 0.7666, 0.4674], ["O", 0.3596, 0.4637, 0.8075], ["Si", 0.3966, 0.1174, 0.74], ["N", 0.8693, 0.9594, 0.64], ["O", 0.0277, 0.6635, 0.2737], ["O", 0.3057, 0.7306, 0.323], ["Si", 0.7623, 0.0568, 0.9845], ["Si", 0.3562, 0.078, 0.4804], ["O", 0.5757, 0.701, 0.3492], ["Zn", 0.7078, 0.0284, 0.4136], ["Zn", 0.8497, 0.4114, 0.2423], ["N", 0.9287, 0.4056, 0.3847], ["N", 0.4984, 0.8721, 0.9508], ["O", 0.6296, 0.674, 0.5603], ["O", 0.7654, 0.4842, 0.5924], ["O", 0.1943, 0.081, 0.1555], ["N", 0.4216, 0.4661, 0.3104], ["O", 0.0089, 0.4898, 0.6289], ["Zn", 0.9851, 0.9655, 0.3446], ["Zn", 0.625, 0.5324, 0.0066], ["O", 0.4085, 0.2496, 0.716], ["Zn", 0.7714, 0.9215, 0.759], ["O", 0.0909, 0.2599, 0.5209], ["O", 0.4862, 0.5276, 0.9518], ["Zn", 0.8605, 0.1128, 0.2279], ["Si", 0.5649, 0.9539, 0.8516], ["O", 0.245, 0.6815, 0.6316], ["N", 0.099, 0.2518, 0.9822], ["Zn", 0.3803, 0.3976, 0.9582], ["Zn", 0.69, 0.2479, 0.2448], ["Zn", 0.1545, 0.1794, 0.8372], ["Zn", 0.4482, 0.8977, 0.1019], ["Zn", 0.4109, 0.4054, 0.4622], ["N", 0.3458, 0.3166, 0.1005], ["O", 0.1081, 0.8878, 0.3503], ["Si", 0.2004, 0.5856, 0.0283], ["Si", 0.5066, 0.0743, 0.2746], ["O", 0.0676, 0.0734, 0.7587], ["Zn", 0.1802, 0.965, 0.7853], ["Si", 0.1803, 0.7552, 0.7141], ["Zn", 0.9902, 0.6121, 0.1373], ["Zn", 0.7454, 0.2136, 0.6195], ["Zn", 0.5943, 0.7306, 0.7305], ["O", 0.4727, 0.7356, 0.1606], ["O", 0.2542, 0.8266, 0.7974], ["O", 0.4072, 0.5824, 0.5232], ["Zn", 0.2257, 0.2266, 0.068], ["O", 0.402, 0.0547, 0.6126], ["Zn", 0.991, 0.5527, 0.77], ["O", 0.0894, 0.6511, 0.019], ["Zn", 0.0436, 0.3302, 0.6563], ["O", 0.2954, 0.6733, 0.9933], ["Zn", 0.9888, 0.266, 0.3949], ["N", 0.2967, 0.9661, 0.4254], ["O", 0.7108, 0.6763, 0.9541], ["O", 0.1513, 0.3404, 0.7811], ["O", 0.1313, 0.6013, 0.4504], ["O", 0.2247, 0.549, 0.1579], ["Zn", 0.3093, 0.4189, 0.2172], ["N", 0.6901, 0.7813, 0.1598], ["O", 0.7454, 0.7431, 0.7436], ["Si", 0.5845, 0.7016, 0.2103], ["O", 0.9904, 0.4275, 0.8899], ["Zn", 0.5478, 0.3304, 0.6938], ["Zn", 0.5588, 0.4425, 0.255], ["O", 0.2831, 0.0905, 0.8037], ["O", 0.5718, 0.3182, 0.1456], ["Zn", 0.3944, 0.6089, 0.3587], ["Zn", 0.1758, 0.9032, 0.498], ["O", 0.6351, 0.1008, 0.282], ["O", 0.4614, 0.1312, 0.1584], ["Zn", 0.7831, 0.6444, 0.5955]]}, "run_times": ["r²SCAN and HSE06 on the channel's crystal in our DFT code (4 atoms): 11 s on 16 vCPUs (Intel Xeon).", "melt, quench and vibrations of the glass with PET-MAD, 6 runs (143 atoms): 1,059 to 3,430 s each on 4 vCPUs (AMD EPYC, Intel Xeon).", "r²SCAN relaxation of the glass in our DFT code, 6 runs (143 atoms): 361 to 1,495 s each on 16 vCPUs (Intel Xeon).", "levels of the glass in our DFT code, once with HSE06 and twice with dielectric-dependent PBE0, 6 runs (143 atoms): 1,026 to 1,611 s each on 16 vCPUs (Intel Xeon).", "melt and quench of the insulator on the channel with PET-MAD, 10 runs (329 atoms): 772 to 2,306 s each on 16 vCPUs (AMD EPYC, Intel Xeon).", "r²SCAN relaxation of the stack in our DFT code, 10 runs (419 atoms): 436 to 1,204 s each on 16 vCPUs (Intel Xeon)."]}